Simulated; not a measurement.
{"formula": "K2GeSe3", "space_group": "C2/m", "property": "band gap", "method": {"name": "HSE06, without phonons or spin–orbit coupling, but for the values that name the coupling", "program": "dft", "known_error": "In our tests on 150 semiconductors to which it gave 1 to 4 eV, HSE06 missed the measured gap by 0.3 eV on average, and was up to about 1 eV too narrow in ionic ones."}, "notes": ["HSE06's band edges were sought on its k-mesh, at points where the ground state's bands lie at or near their edges, and where its own levels pointed to a narrower gap. So a place that symmetry doesn't fix is usually taken from those bands, and is only rough.", "Coordinates of k are in the reciprocal axes of the conventional cell."], "caution": "The crystal's structure or ground state is in some doubt; see the notes after the results.", "values": {"band_gap_eV": 2.25, "gap_type": "indirect", "valence_top_at": "Γ", "conduction_bottom_at": "zone-boundary point k = (1, 0, −0.5)", "least_direct_gap_eV": 2.36, "least_direct_gap_at": "near k = (0.73, 0, −0.37)", "band_gap_with_spin_orbit_eV": 2.23}, "structure": {"cell": {"a": 13.524, "b": 6.93, "c": 9.638, "beta": 124.47}, "sites": [["K", "4i", 0.0885, 0, 0.3743], ["K", "4i", 0.3165, 0, 0.183], ["Ge", "4i", 0.3757, 0, 0.8098], ["Se", "4g", 0, 0.2422, 0], ["Se", "4i", 0.1928, 0, 0.7748], ["Se", "4i", 0.3837, 0, 0.5778]], "relaxed_in": "r²SCAN+rVV10", "starting_structure": "a guess, made by putting other elements into another crystal's structure, and relaxing or resizing it with learned potentials"}, "ground_state": {"method": "r²SCAN+rVV10", "program": "dft", "energy_above_hull_meV_per_atom": 5, "band_gap_eV": 1.66, "magnetic_order": "none"}, "notes_on_the_results": {"notes": ["The gap with spin–orbit coupling is HSE06's, less the 0.02 eV that the coupling takes from the gap in r²SCAN on this structure.", "The remaining notes are on the crystal's structure and ground state.", "The crystal lies 5 meV per atom above another structure of this formula, one from the Materials Project in space group P-1."]}, "run_times": {"this_property": ["HSE06 single point with band energies (12 atoms, 30 k-points, bands at 5 k-points): 20 s on 16 vCPUs (AMD EPYC).", "r²SCAN single point, 2 runs (12 atoms): 13 s (30 k-points) and 32 s (108 k-points) on 4 vCPUs (Intel Xeon).", "r²SCAN single point with band energies (12 atoms, 30 k-points, bands at 62 k-points): 16 s on 16 vCPUs (Intel Xeon).", "r²SCAN single point with band energies, 2 runs (12 atoms, 30 k-points, bands at 11 k-points): 16 to 18 s each on 4 vCPUs (Intel Xeon).", "r²SCAN+SOC single point with band energies (12 atoms, 30 k-points, with a search for the band edges over many further k-points): 29 s on 16 vCPUs (Intel Xeon).", "Together these used 23 vCPU-minutes.", "Of these, the runs added for a study of the band edges with spin–orbit coupling (methods run: r²SCAN, r²SCAN+SOC) used 17 vCPU-minutes.", "A calculation may also rest on runs that weren't added for it."]}}